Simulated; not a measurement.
{"formula": "MgSiO3", "space_group": "P2_1/c", "property": "point defect", "of": {"defect": "interstitial H"}, "method": {"name": "DD-RSH-CAM supercell at one k-point, with the atoms relaxed from where r²SCAN left them after a search in PBEsol, and corrected for its size, with r²SCAN's changes of energy in a larger supercell of 160 atoms", "program": "VASP 6.6.1, with our DFT code for the band gap and the permittivities, and pydefect 0.10.1 for the correction", "known_error": "Hydrogen's levels were 0.13 eV from measured ones on average in eight semiconductors, though in wide gaps it came out deep where a shallow state is also seen; those tests had no larger supercell and no relaxation in the hybrid."}, "notes": ["Charges from +1 to −1 were calculated, in a supercell of 80 atoms whose images lie 9.6 Å apart. There, at one mean-value k-point, away from Γ, VASP relaxed 36 defect structures with PBEsol, and then, with r²SCAN, the best at each charge that the defect held. A relaxation stops, often at its first step in the second functional, once it is predicted to gain under 4 meV more in the first or 8 meV in the second, and that gain is counted. One that runs out of steps may have up to 50 meV left. The size correction (after Kumagai and Oba) uses a static permittivity of 6.0 to 7.5 by axis.", "Only its likeliest places were calculated, so a lower one may have been missed. Only the nearest neighbours are listed, so longer bonds may be left out.", "In our tests on nine oxides of Zn, Cd or main-group metals, DD-RSH-CAM's gap was always wider than the measured one, by 0.7 eV on average. So this gap may be too wide, and levels may lie nearer one edge or both than is given.", "The remaining notes are on the crystal's structure and ground state.", "The gap in r²SCAN is typically 20 to 30% too narrow, by our tests."], "values": {"host_band_gap_eV": 9.31, "stable_charges": [1, -1], "transition_levels": [{"charges": "+1/-1", "above_valence_band_eV": 6.53, "below_conduction_band_eV": 2.79}]}, "structure": {"cell": {"a": 9.375, "b": 8.81, "c": 5.166, "beta": 103.28}, "sites": [["Mg", "4e", 0.2441, 0.0127, 0.4573], ["Mg", "4e", 0.2489, 0.6536, 0.4652], ["Si", "4e", 0.0536, 0.1629, 0.825], ["Si", "4e", 0.4567, 0.159, 0.2527], ["O", "4e", 0.1057, 0.193, 0.1543], ["O", "4e", 0.1239, 0.6604, 0.7474], ["O", "4e", 0.1344, 0.0176, 0.7447], ["O", "4e", 0.3665, 0.6604, 0.1797], ["O", "4e", 0.3769, 0.5009, 0.6979], ["O", "4e", 0.3938, 0.2185, 0.5115]], "relaxed_in": "r²SCAN", "starting_structure": "a measured one from the Crystallography Open Database"}, "ground_state": {"method": "r²SCAN", "program": "our DFT code", "energy_above_hull_meV_per_atom": 0, "magnetic_order": "none"}, "notes_on_the_results": {"notes": ["VASP then relaxed the perfect cell and three of the defect's structures in DD-RSH-CAM, on the same lattice. The perfect cell's atoms moved by up to 0.10 Å, which gained 0.49 eV, and the defect's structures were given the same moves beforehand. The valence-band top is the perfect cell's highest level, moved by r²SCAN's step from its k-point to the true top. The gap of 9.31 eV is DD-RSH-CAM's by our DFT code on r²SCAN's structure, plus the 0.14 eV by which relaxing widened it at the cell's k-point. DD-RSH-CAM's share of exact exchange falls from 100% at short range to 37% at long range, which is the inverse of the crystal's electronic permittivity, and is half way between at 0.3 Å.", "With r²SCAN, VASP also relaxed the states that are stable or nearly so in a larger supercell, of 160 atoms whose images lie 12.3 Å apart, and corrected them likewise. That changed their energies by 0.00 eV at +1, 0.00 eV at 0 and +0.01 eV at −1. DD-RSH-CAM wasn't run in that cell, and its energies at those charges are given the same changes.", "As the Fermi level rises through the gap, the defect's charge goes from +1 to −1. (+1/−1) lies 6.53 eV above the valence-band top and 2.79 eV below the conduction-band bottom. It takes more than one electron at once (negative U), and there the charge 0 lies 1.32 eV higher.", "Counting from the valence-band top, the study from r²SCAN's energies, in HSE06's gap of 6.7 eV, has (+1/−1) at 4.61 eV. That puts (+1/−1) 2.12 eV below HSE06's conduction-band bottom.", "At a charge of +1, it has 1 O at 0.96 Å. At a charge of −1, it has 2 Si at 1.57 to 1.79 Å.", "The defect's own relaxation in DD-RSH-CAM gained 0.06 eV at +1, 0.06 eV at 0 and 0.16 eV at −1.", "From H₂ gas at 1000 K and 1 bar, whatever else that would form, H⁺ costs −4.06 eV with the Fermi level at the valence-band top."]}, "run_times": {"this_property": ["Our DFT code, r²SCAN DFPT permittivity and Born charges with their ground state (40 atoms, 24 k-points, further k-points of its own for the field's response): 18 s on 16 vCPUs (AMD EPYC).", "Our DFT code, RPA@r²SCAN dielectric matrix at one q-point with its ground state (40 atoms, 2 k-points, 1,732 empty bands, 150 eV screening cutoff): 1.9 min on 16 vCPUs (Intel Xeon).", "Our DFT code, DD-RSH-CAM single point (40 atoms, 16 k-points): 2.8 min on 16 vCPUs (Intel Xeon).", "Our DFT code, DD-RSH-CAM's screened stand-in single point with band energies (40 atoms, 16 k-points, bands at 4 k-points): 5.3 min on 16 vCPUs (Intel Xeon).", "Our DFT code, r²SCAN single point (40 atoms, 24 k-points): 24 s on 4 vCPUs (Intel Xeon 6975P-C).", "Our DFT code, HSE06 single point with band energies (40 atoms, 16 k-points, bands at 4 k-points): 3.5 min on 16 vCPUs (AMD EPYC).", "Our DFT code, r²SCAN single point with band energies (40 atoms, 54 k-points, bands at 4 k-points): 43 s on 4 vCPUs (AMD EPYC 7R13).", "Our DFT code, r²SCAN DFPT Γ-point phonons, permittivity and Born charges with their ground state (40 atoms, 24 k-points, further k-points of its own for the field's response): 2.1 min on 16 vCPUs (AMD EPYC).", "pydefect, finite-size charge corrections, 38 runs: 2 to 3 s each on 4 vCPUs, summing to 78 s.", "Its runs, timed or not, include those on the perfect crystal, and the semilocal search for the defect's structures."]}}